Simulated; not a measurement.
{"material": "amorphous C₃₈Si₃₈H₂₄ at 1.773 g/cm³", "nominal_atomic_percent": {"C": 38.0, "H": 24.0, "Si": 38.0}, "how_its_cells_were_made": "Learned potentials (NEPs) cooled 6 melts of about 120 atoms (starting temperature 3200 to 3800 K) at 7 to 130 K/ps, at the stated density. Of several coolings of each, the amorphous one of lowest energy was annealed by the learned potential PET-MAD. The amorphous ones were 6 from the NEP fitted to PBEsol. VASP, in r²SCAN+rVV10 without spin, then relaxed each glass's atoms at 0 K. Springs hindered gas molecules from forming while it was hot. The density is an input. So fast a quench leaves far more dangling bonds than a real film has, and the composition may really crystallise or unmix.", "cell": "Number 3 of 6. One cell's values scatter about the glass's.", "atoms_in_the_cell": {"C": 45, "H": 28, "Si": 45}, "structure": {"method": "A learned potential's quench, last relaxed in r²SCAN+rVV10 by our DFT code.", "cubic_cell_side_angstrom": 11.973, "positions_angstrom": {"C": [[5.51, 0.27, 4.12], [2.67, 7.71, 2.3], [6.5, 0.45, 9.38], [1.48, 10.27, 0.64], [7.84, 3.56, 4.13], [11.97, 0.13, 10.65], [1.61, 2.94, 11.21], [7.84, 2.49, 1.19], [10.73, 4.59, 5.18], [4.4, 5.53, 3.81], [8.47, 3.86, 7.15], [5.28, 11.56, 9.79], [1.05, 4.74, 7.11], [11.1, 2.91, 9.25], [0.82, 9.81, 3.66], [1.39, 0.87, 2.56], [3.55, 5.05, 0.65], [2.33, 11.61, 5.35], [0.78, 5.5, 1.18], [1.83, 2.02, 7.75], [3.84, 3.25, 5.94], [5.77, 5.68, 6.64], [3.06, 0.39, 11.57], [8.32, 2.47, 10.16], [10.77, 1.99, 0.29], [1.19, 6.35, 4.23], [7.64, 0.72, 6.26], [11.8, 11.54, 6.41], [5.83, 0.34, 0.93], [0.99, 2.45, 5.12], [6.51, 3.23, 4.96], [2.26, 3.68, 2.57], [6.06, 3.02, 8.04], [8.21, 0.35, 3.05], [8.67, 11.8, 11.73], [3.08, 1.79, 8.76], [3.74, 2.15, 4.78], [4.71, 0.41, 7.09], [2.41, 10.67, 9.2], [5.41, 3.18, 2.3], [3.43, 10.88, 2.42], [10.53, 1.96, 3.35], [11.57, 8.15, 1.84], [5.05, 2.81, 11.07], [10.91, 11.47, 1.69]], "H": [[8.48, 10.71, 11.71], [7.06, 5.44, 9.1], [8.35, 5.99, 5.33], [9.29, 4.93, 9.47], [10.8, 6.74, 11.45], [3.93, 1.27, 2.34], [10.88, 11.77, 5.86], [1.65, 5.4, 7.75], [7.4, 5.22, 1.75], [5.47, 10.5, 9.55], [9.23, 11.92, 9.09], [1.61, 10.53, 8.47], [5.73, 6.76, 6.59], [4.2, 5.19, 9.92], [8.66, 0.48, 6.57], [2.92, 9.7, 9.28], [7.43, 10.36, 4.84], [5.27, 6.15, 3.51], [6.66, 10.44, 7.54], [11.48, 6.97, 6.42], [3.46, 7.87, 4.99], [2.25, 7.3, 11.59], [11.54, 11.26, 7.43], [1.19, 9.03, 6.31], [11.62, 11.82, 9.65], [6.04, 5.39, 11.47], [9.37, 4.39, 11.91], [4.55, 10.06, 11.96]], "Si": [[11.56, 1.28, 1.96], [10.01, 11.77, 3.37], [4.45, 2.3, 7.52], [5.37, 2.19, 3.95], [3.74, 11.97, 8.67], [1.88, 4.0, 0.65], [0.08, 5.74, 5.79], [3.06, 6.84, 3.99], [4.82, 0.04, 2.47], [9.37, 3.55, 8.93], [5.09, 4.59, 5.37], [7.24, 2.55, 6.58], [1.16, 0.92, 6.26], [7.15, 3.89, 2.36], [1.65, 11.21, 10.9], [10.53, 0.13, 11.96], [11.48, 3.22, 4.31], [2.36, 11.95, 1.23], [1.97, 11.29, 3.57], [8.73, 2.12, 3.2], [3.98, 4.39, 2.36], [4.74, 11.53, 11.57], [7.68, 0.52, 1.25], [4.73, 4.7, 11.23], [8.25, 0.55, 10.05], [2.41, 6.52, 0.88], [2.18, 2.23, 3.67], [3.13, 2.09, 10.66], [0.86, 7.95, 3.16], [4.05, 0.37, 5.39], [6.77, 4.77, 7.81], [11.94, 2.12, 10.77], [2.06, 3.38, 6.35], [5.81, 2.25, 0.74], [7.23, 11.81, 4.58], [6.46, 11.92, 7.53], [8.93, 4.62, 5.44], [9.14, 2.92, 11.88], [11.94, 9.96, 1.85], [6.42, 2.34, 9.72], [11.54, 6.79, 0.76], [0.49, 3.3, 8.27], [0.94, 10.27, 5.53], [0.89, 4.9, 2.97], [2.78, 9.4, 1.64]]}}, "density": {"method": "It's an input.", "g_per_cm3": 1.77}, "pressure": {"method": "The static pressure at that density, in r²SCAN+rVV10 by our DFT code.", "known_error": "It was within 1.5 GPa of VASP's in 19 films. It depends on the quench, and isn't a prediction of a deposited film's stress.", "gpa": -3.1}, "thermal_conductivity": {"method": "Calculated by the harmonic theory of Allen and Feldman, in r²SCAN+rVV10 without spin, by our plane-wave PAW DFT code. That relaxed the cell's atoms again at its volume, to 0.003 eV/Å, and found its force constants by perturbation theory, at 500 eV and the k-point (¼, ¼, ¼). They were interpolated to 4×4×4 wavevectors. The long-ranged forces of the Born charges are left out in this cell, where the filled and empty levels at that k-point, which may be a defect's, lie within 0.5 eV, and the levels there are smeared by 0.05 eV. A mode's diffusivity sums its couplings to the others by the heat flux, and we gave that sum's delta function a Gaussian's standard deviation of 1.7 meV, which is four spacings of the lower half of the modes. The modes have Bose–Einstein statistics, and the structure is frozen at every temperature. Anharmonicity, the long free paths of sound waves, any electrons' heat and a film's interfaces are left out.", "known_error": "It failed its check, and can read far too low. For 17 films of silicon nitride, silicon and carbon at room temperature, it gave a median 0.7 of the measured value, and 0.4 to 1.0 for eight in ten. It told them apart no better than one constant does. Hydrogenated silicon came out at a third of the measured value, and a bulk diamond-like carbon at under a tenth. Three carbon films read 0.8 to 1.5 at room temperature, and 0.4 to 0.9 at 100 K.", "cautions": ["Some of these results are doubtful; see the notes after them."], "at_300_k_w_per_m_k": 0.621, "along_x_y_and_z_at_300_k_w_per_m_k": [0.714, 0.386, 0.763], "by_temperature_w_per_m_k": {"100 K": 0.267, "150 K": 0.402, "200 K": 0.5, "250 K": 0.57, "300 K": 0.621, "400 K": 0.686, "500 K": 0.723, "600 K": 0.746}, "notes_on_the_results": {"cautions": ["In this cell, halving or doubling the Gaussian changes the value at 100 K by 11%."]}}, "notes_on_the_results": {"remarks": ["The cells that count have small voids, as 4% of their volume lies over 2.5 Å from any atom."]}, "run_times": ["r²SCAN+rVV10 relaxation, perturbation theory and Allen–Feldman sums in our DFT code (118 atoms): 1,361 s on 16 vCPUs (AMD EPYC)."]}